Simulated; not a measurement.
{"formula": "Au2Zn3", "space_group": "Cmcm", "property": "Bader charges", "method": {"name": "r²SCAN, with Bader's analysis of the density", "program": "our DFT code", "known_error": "In our tests on over 100 crystals, our DFT code's and VASP's mean charges of an element differed by 0.01 e in the median, and by about 0.3 e at most, in perchlorates, where our DFT code's match a calculation with all the electrons."}, "notes": ["Sites are numbered by element in the order of the structure's list, and are given only where an element's atoms differ by 0.05 e or more.", "A Bader charge is not an oxidation state: in a salt it's usually smaller, and in an alloy it also counts how the atoms share the space.", "Our own script averages the atoms' charges, and gives any maximum of the density on a bond between two like atoms of a non-metal or metalloid to those atoms.", "Electrons between the atoms, as in an electride, count as an atom's unless the density has a maximum there.", "The values leave out spin–orbit coupling."], "structure": {"cell": {"a": 13.817, "b": 4.833, "c": 4.591}, "sites": [["Au", "8g", 0.1042, 0.2005, 0.25], ["Zn", "4c", 0, 0.6937, 0.25], ["Zn", "8g", 0.2014, 0.6843, 0.25]], "relaxed_in": "r²SCAN", "starting_structure": "a calculated one from the Alexandria database"}, "values": {"mean_charges_e": {"Au": -0.71, "Zn": 0.47}, "charges_of_unlike_sites_e": {"Zn1": 0.57, "Zn2": 0.42}, "mean_basin_volumes_Å3": {"Au": 20.2, "Zn": 12.1}}, "ground_state": {"method": "r²SCAN", "program": "our DFT code", "energy_above_hull_meV_per_atom": 0, "magnetic_order": "none"}, "run_times": {"this_property": ["Our DFT code, r²SCAN single point with Bader charges (10 atoms, 576 k-points): 47 s on 4 vCPUs (AMD EPYC)."]}}